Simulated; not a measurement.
{"formula": "Hf3IrZn2", "space_group": "P-3m1", "property": "Mössbauer parameters", "of": {"nucleus": "193Ir"}, "method": {"name": "r²SCAN", "program": "dft", "known_error": "These runs use's own PAW data, which differ from the ground state's."}, "notes": ["Spin–orbit coupling is left out, which can move the gradients at and beside Hf and Ir. In our tests it moved some heavy elements' by next to nothing, and Bi's in Bi₂Se₃ by over half."], "values": {"sites": {"Ir": {"isomer_shift_mm_per_s": 1.69, "quadrupole_splitting_mm_per_s": 0.8, "Vzz_1e21_V_per_m2": 5.16, "asymmetry": 0, "Vzz_axis": "along c (towards a neighbouring Hf)"}}}, "structure": {"cell": {"a": 4.635, "c": 5.666}, "sites": [["Hf", "1a", 0, 0, 0], ["Hf", "2d", "1/3", "2/3", 0.333], ["Ir", "1b", 0, 0, 0.5], ["Zn", "2d", "1/3", "2/3", 0.8357]], "relaxed_in": "r²SCAN", "starting_structure": "a calculated one from the Alexandria database"}, "ground_state": {"method": "r²SCAN", "program": "dft", "energy_above_hull_meV_per_atom": 86, "magnetic_order": "none"}, "notes_on_the_results": {"notes": ["The parameters are for atoms at rest. Velocities are for the γ ray of 73 keV. The splitting has the sign of eQVzz, for the ground level's tabulated quadrupole moment Q of +751 mb (Stone, IAEA, INDC(NDS)-0833, 2021).", "By Löwdin's projections in the DFT code, Ir's d orbitals hold 7.93 electrons, and dxy + dx²−y² − (dxz + dyz)/2 − dz² is +0.01, with z along the axis of Vzz. These counts move charge from anions to cations, so they compare only between sites with like neighbours, and to about 0.03 electron. A positive imbalance makes Vzz more positive, but uneven p orbitals, which aren't counted, often outweigh it.", "The isomer shift is against Ir metal, from the density at the nucleus by a straight line that is fitted to the measured shifts of 7 sites. So few sites make the known error itself unsure, and five of them are complex ions, which we calculated in salts of our own choice."]}, "run_times": {"this_property": ["r²SCAN single point with electric field gradients (6 atoms, 3,888 k-points): 66 s on 4 vCPUs (Intel Xeon).", "r²SCAN single point with electric field gradients on a coarser k-mesh as a check (6 atoms, 2,112 k-points): 27 s on 4 vCPUs (Intel Xeon).", "r²SCAN single point (6 atoms, 972 k-points): 29 s on 4 vCPUs (AMD EPYC).", "Together these used 8.1 vCPU-minutes."]}}